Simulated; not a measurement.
{"material": "amorphous Si₈₇Al₁₃ oxynitride with 6% N", "nominal_atomic_percent": {"Al": 4.52, "N": 3.92, "O": 61.35, "Si": 30.22}, "how_its_cells_were_made": "The learned potential PET-MAD-S 1.6 cooled 6 melts of about 99 atoms (starting temperature 4200 to 4500 K) at 92 to 98 K/ps, with its pressure corrected to DFT's, to 45% of their starting temperature, and then to 300 K in a few ps. VASP, in r²SCAN+rVV10 without spin, then relaxed each glass's atoms and volume at 0 K. Springs kept the hot anions from pairing. So fast a quench leaves more disorder than a real glass has, and the composition may really crystallise or unmix.", "cell": "Number 1 of 6. One cell's values scatter about the glass's.", "atoms_in_the_cell": {"Al": 4, "N": 4, "O": 60, "Si": 30}, "structure": {"method": "A learned potential's quench, last relaxed in r²SCAN+rVV10 by our DFT code.", "cubic_cell_side_angstrom": 10.961, "positions_angstrom": {"Al": [[7.27, 5.46, 4.95], [1.72, 10.36, 10.85], [2.92, 6.78, 7.46], [2.89, 5.3, 10.79]], "N": [[7.39, 4.05, 0.78], [2.58, 3.42, 10.37], [2.54, 1.88, 7.72], [2.01, 3.07, 2.18]], "O": [[0.1, 3.47, 4.22], [10.01, 8.0, 6.21], [7.0, 1.51, 10.5], [0.23, 8.25, 2.02], [4.45, 5.9, 7.32], [0.24, 2.24, 10.85], [2.53, 9.14, 1.11], [8.92, 3.12, 9.98], [3.77, 8.77, 5.08], [4.61, 8.41, 2.69], [6.73, 10.13, 9.31], [2.06, 1.94, 4.82], [0.25, 0.09, 7.75], [6.59, 4.89, 9.06], [10.88, 7.21, 9.66], [9.26, 0.99, 6.26], [6.38, 1.35, 7.86], [3.25, 4.01, 5.92], [3.85, 4.93, 1.28], [4.47, 3.56, 8.49], [6.5, 6.49, 0.23], [10.76, 6.0, 4.69], [2.08, 5.96, 8.85], [8.63, 9.72, 4.84], [9.46, 10.32, 2.11], [8.69, 1.19, 3.79], [1.66, 7.03, 6.26], [6.9, 5.41, 3.18], [4.66, 10.69, 1.13], [2.33, 7.44, 3.17], [8.61, 8.25, 9.02], [0.11, 4.58, 9.73], [5.91, 4.61, 5.59], [4.52, 1.74, 5.89], [10.72, 5.78, 7.41], [9.44, 4.74, 2.61], [9.14, 8.2, 0.55], [4.4, 5.94, 9.85], [8.68, 4.43, 5.09], [7.71, 7.12, 5.22], [4.19, 6.25, 4.5], [4.3, 3.78, 3.64], [4.52, 2.33, 1.51], [2.43, 10.44, 6.56], [0.2, 1.26, 2.84], [2.27, 10.57, 9.26], [8.79, 0.62, 8.79], [0.08, 10.03, 0.09], [2.39, 0.94, 0.65], [4.27, 1.4, 9.92], [6.08, 7.69, 8.87], [8.92, 1.87, 1.4], [6.77, 0.6, 5.38], [8.76, 5.89, 10.23], [4.67, 8.36, 0.03], [7.51, 9.03, 6.96], [5.01, 10.3, 6.86], [3.51, 8.36, 7.75], [1.91, 6.58, 0.61], [10.54, 2.5, 8.15]], "Si": [[3.04, 2.39, 6.08], [4.43, 4.7, 4.98], [1.86, 0.26, 7.86], [1.69, 2.53, 0.56], [7.89, 4.73, 2.23], [8.33, 0.33, 5.11], [1.7, 7.69, 1.71], [10.49, 3.11, 9.64], [4.11, 1.13, 0.55], [5.04, 5.04, 8.51], [9.93, 1.05, 7.71], [9.35, 7.4, 10.13], [9.6, 0.91, 2.52], [8.05, 2.54, 0.23], [3.68, 9.42, 6.57], [7.2, 0.7, 9.09], [10.2, 9.23, 1.19], [3.74, 7.68, 3.92], [7.2, 8.8, 8.51], [0.46, 5.89, 8.86], [7.31, 5.26, 10.48], [0.09, 6.74, 6.11], [5.65, 0.77, 6.5], [5.41, 7.2, 10.25], [3.38, 2.56, 9.11], [4.21, 9.16, 1.33], [3.7, 3.63, 2.17], [1.14, 2.43, 3.55], [8.48, 8.39, 5.78], [9.99, 4.66, 4.23]]}}, "density": {"method": "The volume that VASP's r²SCAN+rVV10 gave after the learned potential's quench.", "known_error": "It was 4% from the measured density (root mean square) in 45 oxide glasses and dense films.", "g_per_cm3": 2.48}, "thermal_conductivity": {"method": "Calculated by the harmonic theory of Allen and Feldman, in r²SCAN+rVV10 without spin, by our plane-wave PAW DFT code. That relaxed the cell's atoms again at its volume, to 0.003 eV/Å, and found its force constants by perturbation theory, at 500 eV and Γ. They were interpolated to 4×4×4 wavevectors, with the long-ranged forces of the Born charges. A mode's diffusivity sums its couplings to the others by the heat flux, and we gave that sum's delta function a Gaussian's standard deviation of 1.6 meV, which is four spacings of the lower half of the modes. The modes have Bose–Einstein statistics, and the structure is frozen at every temperature. Anharmonicity, the long free paths of sound waves, any electrons' heat and a film's interfaces are left out.", "known_error": "It usually reads low, and it failed its check on films. For about 55 bulk oxide glasses at room temperature, it gave a median 0.8 of the measured value, and 0.65 to 1.1 for eight in ten. About a quarter of those were measured as diffusivities, which we multiplied by our own heat capacities. For 19 oxide and nitride films the median was 0.8 too, but that range was 0.5 to 1.6, and it predicted the changes between one laboratory's films no better than assuming none. In–Zn and In–Ga–Zn oxides read 0.45 to 0.75, and no oxide of Hf or Zr could be checked. Other temperatures are nearly unchecked, and the cold values can be much lower still, as Si₃N₄'s was at 100 K.", "at_300_k_w_per_m_k": 0.979, "along_x_y_and_z_at_300_k_w_per_m_k": [0.928, 1.04, 0.972], "by_temperature_w_per_m_k": {"100 K": 0.448, "150 K": 0.651, "200 K": 0.794, "250 K": 0.899, "300 K": 0.979, "400 K": 1.09, "500 K": 1.16, "600 K": 1.2}}, "dielectric_response": {"method": "Perturbation theory in r²SCAN+rVV10 by our DFT code, on a shifted 2×2×2 mesh, with the ions' part from the harmonic modes at Γ. One soft mode can dominate that part in a cell.", "known_error": "These weren't themselves checked against measurements. In 356 oxide cells both constants were a median 2% above those of a method in VASP, whose static constant erred by about 25% against measured oxides. That one was 1.6 to 1.8 times too high for five of nine films with much La or Zr, and only 0.4 to 0.6 of the four highest measured constants, those of Nb₂O₅, SrTa₂O₆, LaLuO₃ and a bismuth borate.", "electronic_dielectric_constant": 2.39, "static_dielectric_constant": 4.58, "mean_born_charges_e": {"Al": 2.72, "N": -1.97, "O": -1.66, "Si": 3.22}}, "run_times": ["r²SCAN+rVV10 relaxation, perturbation theory with a field and Allen–Feldman sums in our DFT code (98 atoms): 394 s on 16 vCPUs (AMD EPYC)."]}